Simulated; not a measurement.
{"formula": "MgCd3Te4", "space_group": "Amm2", "property": "point defect", "of": {"defect": "Li on Mg's site"}, "method": {"name": "HSE06 supercell at one k-point, with the atoms held where r²SCAN+rVV10 left them after a search in PBEsol, and corrected for its size", "program": "VASP 6.6.1, with our DFT code for the band gap and the permittivities, and pydefect 0.10.1 for the correction", "known_error": "Only two deep acceptors' levels were checked, which were 0.06 and 0.13 eV deeper than measured."}, "notes": ["Charges from +1 to −1 were calculated, in a supercell of 48 atoms whose images lie 12.2 Å apart. There, at one mean-value k-point, away from Γ, VASP relaxed eight defect structures with PBEsol, and then, with r²SCAN+rVV10, the best at each charge that the defect held. A relaxation stops, often at its first step in the second functional, once it is predicted to gain under 4 meV more in the first or 8 meV in the second, and that gain is counted. One that runs out of steps may have up to 50 meV left. The size correction (after Kumagai and Oba) uses a static permittivity of 9.5.", "Only the nearest neighbours are listed, so longer bonds may be left out.", "The remaining notes are on the crystal's structure and ground state.", "The gap in r²SCAN+rVV10 is typically 20 to 30% too narrow, by our tests.", "With spin–orbit coupling a gap in r²SCAN+rVV10 is usually too narrow, so it needn't be nearer the real one than the gap without."], "caution": "Some of these results are doubtful; see the notes after them.", "structure": {"cell": {"a": 4.596, "b": 9.184, "c": 12.992}, "sites": [["Mg", "2a", 0, 0, 0], ["Cd", "2a", 0, 0, 0.498], ["Cd", "4e", 0.5, 0.2488, 0.249], ["Te", "2b", 0.5, 0, 0.1212], ["Te", "2b", 0.5, 0, 0.6239], ["Te", "4d", 0, 0.247, 0.8752]], "relaxed_in": "r²SCAN+rVV10", "starting_structure": "a calculated one, made by putting other elements into a structure from the Materials Project or the Crystallography Open Database and relaxing it with the learned potential PET-OMat"}, "values": {"host_band_gap_eV": 1.92, "stable_charges": [0, -1], "transition_levels": [{"charges": "0/-1", "above_valence_band_eV": null, "below_conduction_band_eV": null}]}, "ground_state": {"method": "r²SCAN+rVV10", "program": "our DFT code", "energy_above_hull_meV_per_atom": 2, "magnetic_order": "none"}, "notes_on_the_results": {"notes": ["VASP then ran HSE06 on three of the defect's structures and on the perfect cell, with the atoms held. Those are the states that were stable in r²SCAN or might become so, and the hybrid hasn't tested any other charge. The valence-band top is the perfect cell's highest level, moved by r²SCAN's step from its k-point to the true top, and the gap of 1.9 eV is HSE06's by our DFT code. These values leave out spin–orbit coupling, which narrows the ground state's gap by 0.25 eV.", "A carrier is widely spread in the hybrid. In so small a cell its exchange with itself and the size correction then make its level too deep, so that isn't settled. In our tests such acceptors came out 0.15 to 0.35 eV deeper than measured.", "As the Fermi level rises through the gap, the defect's charge goes from 0 to −1. (0/−1) isn't settled, and came out 0.13 eV above the valence-band top and 1.79 eV below the conduction-band bottom. No positive state was found to be stable in the gap (though +1 misses by under 0.01 eV).", "Counting from the valence-band top, the study from r²SCAN+rVV10's energies, in the same gap, has (0/−1) shallow, about 0.067 eV from the valence-band top by a hydrogen-like model.", "At a charge of −1, it has 4 Te at 2.72 Å, where Mg had 4 Te at 2.79 Å. At a charge of 0, with one unpaired electron, it has 4 Te at 2.72 Å, where Mg had 4 Te at 2.79 Å.", "At a charge of 0 a carrier has a wide orbital, which in so small a cell gains up to 0.08 eV too much by exchange with itself, so it may be bound that much less."]}, "run_times": {"this_property": ["Our DFT code, r²SCAN single point, 2 runs (8 atoms): 6 s (32 k-points) and 13 s (128 k-points) on 4 vCPUs (AMD EPYC).", "Our DFT code, r²SCAN single point with band energies, 3 runs (8 atoms): from 6 s (32 k-points, bands at 10 k-points) to 23 s (32 k-points, bands at 63 k-points) on 4 vCPUs, summing to 42 s.", "Our DFT code, HSE06 single point with band energies (8 atoms, 45 k-points, bands at 1 k-point): 48 s on 16 vCPUs (AMD EPYC).", "Our DFT code, r²SCAN DFPT Γ-point phonons, permittivity and Born charges with their ground state (8 atoms, 54 k-points, 250-point k-mesh for the density and further k-points of its own for the field's response): 3.9 min on 4 vCPUs (AMD EPYC 9R45).", "pydefect, finite-size charge corrections, 9 runs: 2 to 3 s each on 4 vCPUs, summing to 19 s.", "Its runs, timed or not, include those on the perfect crystal, and the semilocal search for the defect's structures."]}}